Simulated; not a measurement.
{"formula": "Fe2B2O5", "space_group": "P-1", "property": "a calculation that gave no result", "of": "a U for most anions' p and metals' d shells, and the gap", "method": {"name": "ACBN0, starting from the crystal as relaxed in r²SCAN+U (U = 2.5 eV on Fe)", "program": "Octopus 16.4", "in_general": "ACBN0 gives most anions' p shells and most metals' filled or filling d shells a U, from their Hartree–Fock energy, self-consistently in PBEsol without spin–orbit coupling. Its orbitals aren't orthogonalised, which can change gaps by 1 eV. A magnet starts from its ground state's order, and its orbitals' states aren't searched. On 67 crystals, four magnetic, our tests missed measured gaps by 0.5 eV on average, and by up to 2.4. Our own scripts read the gaps from them."}, "notes": ["Its times may leave out other runs that it had begun."], "structure": {"cell": {"a": 3.265, "b": 6.134, "c": 9.395, "alpha": 104.11, "beta": 90.67, "gamma": 91.83}, "sites": [["Fe", "2i", 0.2373, 0.3636, 0.101], ["Fe", "2i", 0.2652, 0.7908, 0.6373], ["B", "2i", 0.3038, 0.3204, 0.6454], ["B", "2i", 0.3349, 0.8748, 0.1692], ["O", "2i", 0.2139, 0.0866, 0.1792], ["O", "2i", 0.2355, 0.2728, 0.4994], ["O", "2i", 0.2556, 0.5255, 0.7387], ["O", "2i", 0.262, 0.6904, 0.0571], ["O", "2i", 0.4408, 0.1419, 0.7032]], "relaxed_in": "r²SCAN+U (U = 2.5 eV on Fe)", "starting_structure": "a calculated one from the Materials Project"}, "notes_on_the_results": {"notes": ["The calculation was stopped at our limit on time or memory, which doesn't show that ACBN0 fails here."]}, "run_times": {"this_calculation": ["Octopus, PBEsol ACBN0 self-consistent DFT+U ground state, unfinished (36 atoms, 16 k-points, 20×58×72 real-space grid, spin-polarised): 8.8 min on 32 vCPUs (Intel Xeon)."]}}